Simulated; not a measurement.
{"formula": "Ag(BF4)2", "space_group": "C2/m", "property": "magnetic ground state among collinear orders", "method": {"name": "r²SCAN+rVV10", "program": "dft", "known_error": "On insulators without a U in our tests, it told rightly whether a magnet has a net moment or is an antiferromagnet in 124 of 135, missed measured ordered moments by 0.4 μB on average, and gave an order to 9 of 22 that really have none. Its competing phases and elements may have used any of our builds. Put on one zero, their energies agreed within 0.13 meV per atom in nine of ten, but about one magnetic run in fifty ended in another state."}, "notes": ["The moments are spins alone, and a site's is that within a sphere whose radius is about 0.4 of its atom's shortest bond.", "A label such as F1 counts that element's sites, in the structure's order.", "Without a U, the gap in r²SCAN+rVV10 of a compound with moments on an open d shell can be several times too narrow."], "caution": "Some of these results are doubtful; see the notes after them.", "values": {"magnetic_order": "antiferromagnetic", "kind_of_order_is_decided_in_this_method": true, "net_moment_μB_per_formula_unit": 0.0, "site_moments_μB": {"Ag": [0.6, -0.6], "F1": [0.08, -0.08]}, "list_of_orders": [{"order": "the ground state's order (spins opposed in all of the Ag–Ag pairs at 5.09 Å, none at 5.40 Å and none at 5.54 Å)", "energy_meV_per_magnetic_atom": -2.5}, {"order": "spins opposed in all of the Ag–Ag pairs at 5.09 Å, all at 5.40 Å and half at 5.54 Å", "energy_meV_per_magnetic_atom": -2.4}, {"order": "spins opposed in all of the Ag–Ag pairs at 5.09 Å, none at 5.40 Å and all at 5.54 Å", "energy_meV_per_magnetic_atom": -2.4}, {"order": "parallel spins", "energy_meV_per_magnetic_atom": 0}]}, "structure": {"cell": {"a": 9.684, "b": 5.398, "c": 5.094, "beta": 109.8}, "sites": [["Ag", "2a", 0, 0, 0], ["B", "4i", 0.2007, 0, 0.6811], ["F", "4i", 0.1706, 0, 0.379], ["F", "4i", 0.3496, 0, 0.7976], ["F", "8j", 0.1333, 0.2069, 0.7497]], "relaxed_in": "r²SCAN+rVV10", "starting_structure": "a calculated one from the Alexandria database"}, "ground_state": {"method": "r²SCAN+rVV10", "program": "dft", "energy_above_hull_meV_per_atom": 27}, "notes_on_the_results": {"notes": ["By their coarse meshes of k-points, the list's energies can be several meV off.", "Spins are opposed in all of the Ag–Ag pairs at 5.09 Å and in none at 5.40 Å. The spins form alternating (001) layers, 4.8 Å apart.", "This is the lowest state found from 11 collinear starts. The list's distances and energies, per Ag, are from rougher runs with fewer k-points, on the structure relaxed from parallel spins. With the two compared states relaxed and with the full k-points, this state lies 2.5 meV per Ag below parallel spins. The list leaves out further states, from +0.1 up."]}}